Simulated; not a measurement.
{"formula": "Cm6ZrO12", "space_group": "R-3", "property": "relaxed structure and formation energy", "method": {"name": "r²SCAN", "program": "dft", "known_error": "On compounds of Pa to Cm in our tests, with or without rVV10, it missed over 50 measured formation enthalpies by 0.07 to 0.08 eV per atom and 147 volumes by 2.2% on average."}, "notes": ["DFT took every step of the relaxation. No distortion of lower symmetry was looked for, except any that an order of spins or orbitals brings, so the crystal may be unstable against one.", "The values with spin–orbit coupling rest on a further run, with no atom moved and the spins started along c. All the others leave it out. With Pa to Cm we haven't tested the coupling's effect on the formation energy against measurement, and it can differ much between functionals and between programs.", "The hull is built from a list of measured and predicted phases of these elements, in the same method. Most of those were relaxed by a learned potential and then loosely by DFT, which in a few left the potential's cell as it was.", "In our tests the cohesive energies of 22 transition metals missed by 0.4 eV per atom on average, and a compound carries its elements' errors in proportion.", "In our tests the cohesive energies of Th to Cm missed by up to 1 eV per atom.", "The density takes Cm's mass number as 247.", "The states at the Fermi level are averaged over about 0.1 eV.", "A label such as O1 counts that element's sites, in the structure's order.", "Our list of phases has no other structure of this formula, so none was compared.", "Nearly all the compounds of Cm from which the hull is built are copies of like elements' compounds, so a missing competing phase is likelier than usual.", "A partly filled 5f shell has several states in r²SCAN, and a calculation can end in one that is up to 0.1 eV per atom above the lowest, with another gap and another ranking of the magnetic orders.", "The moments on curium are the spins alone, without the orbital moment, which opposes the spin and is usually as large or larger. The real moments on curium, and their order, may be quite different, or they may vanish.", "Curium has no stable isotope, so this crystal is radioactive.", "r²SCAN can choose the wrong magnetic order in a metal."], "caution": "Some of these results are doubtful; see the notes after them.", "values": {"formation_energy_eV_per_atom": -3.433, "energy_above_hull_meV_per_atom": 0, "cohesive_energy_eV_per_atom": 6.72, "band_gap_eV": 0.0, "states_at_fermi_level_per_eV_per_atom": 0.35, "unenhanced_sommerfeld_coefficient_mJ_per_K2_per_mol_of_atoms": 0.82, "density_g_per_cm3": 10.49, "volume_Å3_per_atom": 14.7, "magnetic_order": "ferromagnetic", "kind_of_order_is_decided_in_this_method": true, "net_moment_μB_per_formula_unit": 40.0, "formation_energy_with_spin_orbit_eV_per_atom": -3.448, "band_gap_with_spin_orbit_eV": 0.0, "states_at_fermi_level_with_spin_orbit_per_eV_per_atom": 0.47, "dimensions_of_bonding": 3, "is_polar": false, "nearest_neighbours_Å": {"Zr–O": 2.12, "Cm–O": 2.26}, "neighbours": {"Cm": "7 O at 2.26 to 2.57 Å", "Zr": "6 O at 2.12 Å [ZrO₆ octahedron, angles 82 to 98°]", "O1": "4 Cm at 2.26 to 2.46 Å", "O2": "1 Zr at 2.12 Å and 3 Cm (1 at 2.34, 1 at 2.37 and 1 at 2.57 Å)"}, "shortest_distances_of_other_pairs_Å": {"Cm–Zr": 3.64, "Cm–Cm": 3.64}, "lowest_mixture_of_other_formulas": [{"formula": "Cm7O12", "space_group": "R-3", "share_of_atoms": 0.667, "formation_energy_eV_per_atom": -3.306, "structure_is_by_analogy": true}, {"formula": "Cm4Zr3O12", "space_group": "P-1", "share_of_atoms": 0.333, "formation_energy_eV_per_atom": -3.643, "structure_is_by_analogy": true}], "energy_above_that_mixture_meV_per_atom": -15}, "structure": {"cell": {"a": 10.056, "c": 9.571}, "sites": [["Cm", "18f", 0.0495, 0.2595, 0.6543], ["Zr", "3a", 0, 0, 0], ["O", "18f", 0.0355, 0.2224, 0.3996], ["O", "18f", 0.0392, 0.2001, 0.8918]], "relaxed_in": "r²SCAN", "before_relaxation": {"source": "a guess, made by putting other elements into another crystal's structure, with its cell estimated from like compounds, by learned potentials and a fit to DFT's volumes", "space_group": "R-3", "cell": {"a": 10.051, "c": 9.468}, "sites": [["Cm", "18f", 0.0492, 0.2562, 0.6557], ["Zr", "3a", 0, 0, 0], ["O", "18f", 0.0365, 0.224, 0.4003], ["O", "18f", 0.0421, 0.201, 0.8916]]}}, "notes_on_the_results": {"notes": ["Through its 7 O, Cm shares edges with 8 Cm and 1 Zr, and corners with 2 Cm and 1 Zr. Through its 6 O, Zr shares edges with 6 Cm, and corners with 6 Cm.", "The formation energy is relative to antiferromagnetic distorted double hcp Cm, ω-Zr (lower in r²SCAN than its usual form) and O₂ molecules.", "The relaxed crystal is itself among the listed phases, one built by analogy with a form of Pu₆ZrO₁₂.", "r²SCAN puts the filled 5f levels of curium too high and the empty ones too low, which can close a gap, and then makes its magnetic order unreliable. Such salts are usually insulators, so the real crystal may well have a gap."]}, "run_times": {"relaxation_and_ground_state": ["r²SCAN single point (19 atoms, 54 k-points, spin-polarised): 30 s on 4 vCPUs (AMD EPYC).", "r²SCAN single point, 16 runs (spin-polarised): from 8 s (19 atoms, 81 k-points, light settings) to 2.5 min (76 atoms, 32 k-points, light settings) on 16 vCPUs, summing to 12 min.", "r²SCAN single point (76 atoms, 128 k-points, spin-polarised): 25 min on 32 vCPUs (Intel Xeon).", "r²SCAN relaxation, 3 runs (spin-polarised, 7 steps): from 2.0 min (19 atoms, 160 k-points) to 40 min (76 atoms, 48 k-points) on 16 vCPUs (AMD EPYC), summing to 45 min.", "r²SCAN single point with band energies, 2 runs (19 atoms, 8×8×8 k-mesh, spin-polarised): 66 s (bands at 26 k-points) and 91 s (bands at 156 k-points) on 16 vCPUs (AMD EPYC).", "r²SCAN single point with density of states (19 atoms, 81 k-points, 648-point k-mesh for the density of states, spin-polarised): 78 s on 16 vCPUs (Intel Xeon).", "r²SCAN+SOC single point with density of states (19 atoms, 81 k-points, 648-point k-mesh for the density of states): 4.3 min on 16 vCPUs (AMD EPYC).", "Together these used 31 vCPU-hours."]}}